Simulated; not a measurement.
{"formula": "LaCeH2Se2", "space_group": "P-6m2", "property": "relaxed structure and formation energy", "method": {"name": "r²SCAN", "program": "dft", "known_error": "On compounds other than oxides and halides in our tests, it missed measured formation enthalpies by 0.06 eV per atom and volumes by 1.6% on average. Its competing phases and elements may have used any of our builds. Put on one zero, their energies agreed within 0.13 meV per atom in nine of ten, but about one magnetic run in fifty ended in another state."}, "notes": ["A learned potential took the relaxation's first steps, and DFT finished it. No distortion of lower symmetry was looked for, except any that an order of spins or orbitals brings, so the crystal may be unstable against one.", "The hull is built from a list of measured and predicted phases of these elements, in the same method. Most of those were relaxed by a learned potential and then loosely by DFT, which in a few left the potential's cell as it was.", "The formation energy leaves out zero-point energy, which matters with so much hydrogen.", "A label such as H1 counts that element's sites, in the structure's order.", "The formation energy is relative to double hcp La, fcc Ce, H₂ molecules and trigonal Se.", "Our list of phases has no other structure of this formula, so none was compared.", "r²SCAN leaves the 4f electron of trivalent Ce at the Fermi level, which can make an insulator a metal. A partly filled 4f shell has several states in r²SCAN, and a calculation can end in one that is up to 0.1 eV per atom above the lowest.", "Its gap is called direct or indirect in the zone of the magnetic cell, which is 4 times as large as the crystal's primitive cell and folds its bands.", "Beside the open 4f shell of trivalent Ce, Eu or Yb, the gap in r²SCAN usually opens at the 4f levels, and was 4 to 8 times too narrow in our tests on five oxides.", "r²SCAN can choose the wrong magnetic order, or give one to a crystal that really has none.", "The moment on Ce is the spin alone, without the orbital moment, which opposes the spin and is usually larger."], "caution": "Some of these results are doubtful; see the notes after them.", "values": {"formation_energy_eV_per_atom": -1.711, "energy_above_hull_meV_per_atom": 1, "cohesive_energy_eV_per_atom": 4.65, "band_gap_eV": 0.73, "gap_is_direct": true, "least_direct_gap_eV": 0.73, "density_g_per_cm3": 6.25, "volume_Å3_per_atom": 19.44, "magnetic_order": "antiferromagnetic", "kind_of_order_is_decided_in_this_method": false, "net_moment_μB_per_formula_unit": 0.0, "dimensions_of_bonding": 3, "is_polar": false, "nearest_neighbours_Å": {"Ce–H": 2.36, "La–H": 2.36, "Ce–Se": 3.09}, "neighbours": {"La": "3 H at 2.36 Å and 6 Se at 3.11 Å", "Ce": "3 H at 2.36 Å and 6 Se at 3.09 Å", "H1": "3 Ce at 2.36 Å", "H2": "3 La at 2.36 Å", "Se": "3 Ce at 3.09 Å and 3 La at 3.11 Å"}, "lowest_mixture_of_other_formulas": [{"formula": "CeHSe", "space_group": "P6_3/mmc", "share_of_atoms": 0.5, "formation_energy_eV_per_atom": -1.666, "structure_is_from": "the Materials Project"}, {"formula": "LaHSe", "space_group": "P6_3/mmc", "share_of_atoms": 0.5, "formation_energy_eV_per_atom": -1.759, "structure_is_by_analogy": true}], "energy_above_that_mixture_meV_per_atom": 1}, "structure": {"cell": {"a": 4.093, "c": 8.038}, "sites": [["La", "1a", 0, 0, 0], ["Ce", "1d", "1/3", "2/3", 0.5], ["H", "1b", 0, 0, 0.5], ["H", "1c", "1/3", "2/3", 0], ["Se", "2i", "2/3", "1/3", 0.2524]], "relaxed_in": "r²SCAN", "before_relaxation": {"source": "a calculated one from the Open Quantum Materials Database", "space_group": "P-6m2", "cell": {"a": 4.101, "c": 8.043}, "sites": [["La", "1a", 0, 0, 0], ["Ce", "1d", "1/3", "2/3", 0.5], ["H", "1b", 0, 0, 0.5], ["H", "1c", "1/3", "2/3", 0], ["Se", "2i", "2/3", "1/3", 0.2498]]}}, "notes_on_the_results": {"notes": ["Through its 3 H and 6 Se, La shares faces with 6 La, edges with 6 Ce, and corners with 6 Ce. Through its 3 H and 6 Se, Ce shares faces with 6 Ce, edges with 6 La, and corners with 6 La.", "The magnetic order is undecided, since the states that were compared may fill their orbitals differently."]}, "run_times": {"relaxation_and_ground_state": ["The learned potential PET-MAD, first guess at the structure, which DFT may not use (6 atoms): 14 s on 4 vCPUs (AMD EPYC).", "r²SCAN single point, 10 runs (spin-polarised): from 16 s (6 atoms, 108 k-points, light settings) to 2.2 min (24 atoms, 36 k-points, light settings) on 4 vCPUs (Intel Xeon), summing to 7.5 min.", "r²SCAN single point, 2 runs (spin-polarised): 61 s (12 atoms, 200 k-points) and 67 s (24 atoms, 96 k-points) on 16 vCPUs.", "r²SCAN relaxation (6 atoms, 196 k-points, spin-polarised, 6 steps): 1.8 min on 4 vCPUs (Intel Xeon).", "r²SCAN relaxation, 2 runs (spin-polarised, 4 steps): 54 s (12 atoms, 80 k-points) and 2.3 min (24 atoms, 36 k-points) on 16 vCPUs (AMD EPYC).", "r²SCAN single point (6 atoms, 108 k-points, light settings): 6 s on 4 vCPUs (Intel Xeon).", "r²SCAN single point with band energies, 2 runs (24 atoms, 96 k-points, spin-polarised): 2.3 min (bands at 15 k-points) and 2.8 min (bands at 72 k-points) on 16 vCPUs (Intel Xeon).", "Together these used 3.4 vCPU-hours."]}}